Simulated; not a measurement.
{"formula": "MgZnNiF6", "space_group": "P-31c", "property": "electronic permittivity and Born charges", "method": {"name": "HSE06 perturbation theory, with the ions held, on the structure from r²SCAN+U (U = 2.4 eV on Ni), in its magnetic order", "program": "dft", "known_error": "In our tests of HSE06 on 15 magnetic insulators, beside four in which it gave no value or didn't finish, the electronic permittivity was typically 6% from the measured one, and no crystal's mean error was much over 10%, except in two compounds of Eu, whose values were 20 and 51% too high."}, "notes": ["The indices and the reflectance, at normal incidence, hold well below the gap and above the vibrations, and the polarisability is by Clausius and Mossotti's relation. A single permittivity is a mean over directions, and the single index and the reflectance follow from the mean electronic permittivity. The principal indices are listed lowest first, and the birefringence is their spread.", "Tensors have x along a and y in the plane of a and b, and a Born tensor is that of the atom at its site's listed position, with a row for each direction of the field.", "The structure's stability wasn't tested in HSE06.", "The remaining notes are on the crystal's structure and ground state.", "In our tests on five chlorides and bromides, the gap in r²SCAN with a U was up to 1.5 eV too narrow. We have tested no fluoride, whose gap may be several eV too narrow.", "r²SCAN+U can choose the wrong magnetic order, or give one to a crystal that really has none."], "structure": {"cell": {"a": 5.09, "c": 8.765}, "sites": [["Mg", "2c", "1/3", "2/3", 0.25], ["Zn", "2d", "2/3", "1/3", 0.25], ["Ni", "2b", 0, 0, 0], ["F", "12i", 0.0068, 0.3361, 0.1286]], "relaxed_in": "r²SCAN+U (U = 2.4 eV on Ni)", "starting_structure": "a calculated one from the Alexandria database"}, "values": {"electronic_permittivity": 2.25, "refractive_index": 1.5, "principal_refractive_indices": [1.488, 1.505, 1.505], "birefringence": 0.018, "reflectance_below_the_gap": 0.04, "electronic_polarisability_Å3_per_formula_unit": 6.9, "electronic_permittivity_tensor": [[2.27, 0, 0], [0, 2.27, 0], [0, 0, 2.21]], "born_charges_e": [{"site": "Mg", "mean": 2.07, "tensor": [[2.15, 0, 0], [0, 2.15, 0], [0, 0, 1.91]]}, {"site": "Zn", "mean": 2.26, "tensor": [[2.32, 0, 0], [0, 2.32, 0], [0, 0, 2.14]]}, {"site": "Ni", "mean": 2.2, "tensor": [[2.19, -0.1, 0], [0.1, 2.19, 0], [0, 0, 2.23]]}, {"site": "F", "mean": -1.09, "tensor": [[-1.13, 0.1, 0.24], [0.09, -1.09, -0.3], [0.26, -0.3, -1.05]]}]}, "ground_state": {"method": "r²SCAN+U", "program": "dft", "energy_above_hull_meV_per_atom": 41, "magnetic_order": "antiferromagnetic"}, "run_times": {"this_property": ["HSE06 single point (18 atoms, 18 k-points, spin-polarised): 62 s on 16 vCPUs (Intel Xeon).", "HSE06 DFPT permittivity and Born charges with their ground state (18 atoms, 18 k-points, further k-points of its own for the field's response, spin-polarised): 2.4 min on 16 vCPUs (AMD EPYC).", "Together these used 54 vCPU-minutes."]}}